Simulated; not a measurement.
{"formula": "CdH2SBr2", "space_group": "Cmc2_1", "property": "spin–orbit splittings at the band edges", "method": {"name": "r²SCAN with spin–orbit coupling", "program": "dft", "known_error": "In our tests on 11 semiconductors with no atom heavier than tellurium, r²SCAN's split-off energies were typically 5% under the measured ones (in Carrier and Wei, arXiv:cond-mat/0403409), while its gaps are usually too narrow, and its spin splittings have had only one test against measurement (Sakano et al., arXiv:1205.3005)."}, "notes": ["The bands, and so the gap, were made self-consistent with spin–orbit coupling, with no atom moved.", "Coordinates of k are in the reciprocal axes of the conventional cell.", "The remaining notes are on the crystal's structure and ground state.", "The gap in r²SCAN+rVV10 is typically 20 to 30% too narrow, by our tests."], "values": {"r²SCAN_gap_without_the_coupling_eV": 3.38, "r²SCAN_gap_with_the_coupling_eV": 3.3, "valence_top_at": "near k = (1, 0.13, 0)", "conduction_bottom_at": "Γ", "valence_spin_splitting_meV": 38, "valence_spin_splitting_coefficient_α_eV_Å": 0.17, "conduction_spin_splitting_meV": 0, "conduction_spin_splitting_coefficient_α_eV_Å": 0.08}, "structure": {"cell": {"a": 10.815, "b": 7.266, "c": 6.534}, "sites": [["Cd", "4a", 0, 0.1032, 0], ["H", "8b", 0.0909, 0.321, 0.3744], ["S", "4a", 0, 0.3856, 0.2505], ["Br", "8b", 0.1671, 0.1279, 0.6931]], "relaxed_in": "r²SCAN+rVV10", "starting_structure": "a calculated one from the Alexandria database"}, "ground_state": {"method": "r²SCAN+rVV10", "program": "dft", "energy_above_hull_meV_per_atom": 39, "magnetic_order": "none"}, "notes_on_the_results": {"notes": ["Without the coupling, the valence edge at the zone-boundary point k = (1, 0, 0) has three levels within 294 meV. With it, the second pair of levels there lies 174 meV lower than the first, and the third 420 meV lower. The closest fit to one threefold level has a split-off energy of 251 meV. That doesn't count as a value, since without the coupling another level lies only 131 meV beyond them, and may be among those pairs.", "Without the coupling, the conduction edge isn't a threefold level that lies clear of the other bands, so it gets no split-off energy.", "Spins at the valence edge: the band's two branches lie 38 meV apart. The edge lies 0.108 Å⁻¹ from the zone-boundary point k = (1, 0, 0), where time reversal makes them meet, and 8.5 meV higher than the band there. Near that point they part by 2αk, with a linear coefficient α of 0.17 eV Å along [0 1 0] and next to nothing across it. The spins keep mostly to one axis, along [1 0 0]. Their component along it makes up 99% of their squared length, with each direction of k weighted by its splitting squared. Rashba's pattern makes up 41% of the spins' squared length, with the same weights.", "Spins at the conduction edge: the band's two branches lie within 1 meV of each other. Near Γ they part by 2αk, with a linear coefficient α of 0.08 eV Å across [0 0 1] and next to nothing along it. The spins circle round the point at right angles to k, in Rashba's pattern. Their component along any one axis makes up at most 56% of their squared length, with each direction of k weighted by its splitting squared. Rashba's pattern makes up 100% of the spins' squared length, with the same weights."]}, "run_times": {"this_property": ["r²SCAN single point, 2 runs (12 atoms): 14 s (48 k-points) and 15 s (150 k-points) on 4 vCPUs (Intel Xeon).", "r²SCAN single point with band energies, 2 runs (12 atoms, 48 k-points): 10 s (bands at 15 k-points) and 22 s (bands at 57 k-points) on 4 vCPUs (Intel Xeon).", "r²SCAN+SOC single point with band energies (12 atoms, 48 k-points, with a search for the band edges over many further k-points): 38 s on 16 vCPUs (Intel Xeon).", "Together these used 14 vCPU-minutes."]}}